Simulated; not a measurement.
{"reaction": "[TiOF(H₂O)₄]⁺ + H⁺ + e⁻ ⇌ [TiF(OH)(H₂O)₄]⁺", "what": "Reduction of Ti(IV) with 1 × fluoride, at a net charge of +1, to Ti(III), with a proton for each electron", "ligand": {"name": "fluoride", "as_a_neutral_molecule": "HF", "SMILES_without_its_movable_protons,_and_with_its_donors_numbered": "[F-:1]"}, "about": "An equilibrium in water at 25 °C and infinite dilution, of the sort that decides what wet etches, cleans and polishes dissolve and keep in solution. A complex here has one central atom, and is given in its lowest form found, with whatever number of bound waters that has. Ions and ligands are crossed to fill series, so many of these species would really precipitate, polymerise or react further, or form too slowly to be seen, and none of that is considered.", "series": ["Reduction of M(IV) with 1 × fluoride, at a net charge of +1, to M(III), with a proton for each electron", "Reduction of Ti(IV) with 1 × L, at a net charge of +1, to Ti(III), with a proton for each electron", "Reduction of Ti(IV) with n × fluoride, at a net charge of +1, to Ti(III), with a proton for each electron", "Reduction of Ti(IV) with 1 × fluoride, at a net charge of q, to Ti(III), with a proton for each electron"], "method": {"solvent": "There are two models of the water, both inside a continuum. The fuller one gives each solute 12 explicit outer waters, beyond any that are bound to its centre. The other has no outer waters. The continuum has no hydrogen bonds, and hydrates small or highly charged ions too weakly, so without outer waters a reaction that neutralises charge is often too favourable by many powers of ten.", "structures": "The learned potential OrbMol-v2, with a cheap continuum and corrections from DFT, searched the number of bound waters, the donors, the protons' places, the shape and the conformation. The lowest forms were then relaxed in B3LYP-D4 by PySCF, in C-PCM water with SMD's radii, with def2-SVP on H to F, def2-TZVP on heavier atoms (less the main groups' f functions), and diffuse functions on N, chalcogens and halogens. They were ranked by their free energy in ωB97M-V, the main method, less 8 kJ/mol for each bound water, which is our estimate of its gain from outer waters. The lowest was given outer waters, as were any close second and any likely form with one or two more bound waters, which may last only among outer ones. The lowest of those was then taken, by that method and the potential's vibrations, or by DFT's own where those were in doubt. It's used in every method. The model with no outer waters uses the form from which that cluster was begun, which needn't be its own lowest. Except under its clusters, a species is described below as it is with no outer waters.", "outer_waters": "The learned potential searched about 250 arrangements of the outer waters on that form, and B3LYP-D4 relaxed the whole of the likeliest cluster in which the solute keeps its protons and ligands. Its vibrations are from one-sided differences of DFT's forces, less the potential's estimate of their anharmonic error. A solute X has the chemical potential of X(H₂O)₁₂, less that of (H₂O)₁₂ at a twelfth of the liquid's concentration. One minimum so stands for the liquid's many arrangements. Bound waters may come off as it relaxes, which leaves more than 12 outer ones, and those further ones are subtracted at water's own chemical potential. The solute's conformation isn't searched again among the waters, so it may keep an inner hydrogen bond that they would really open. A free ligand, or an ion with only water's ligands, usually has the mean of two or three independent searches. Any CCSD(T) value with outer waters is ωB97M-V's, plus what CCSD(T) changes in the reaction without them, in which each proton is for this counted as H₃O⁺ less H₂O. There is none if a species has another form among the waters.", "free_energies": "All methods share the terms for nuclear motion: a rigid rotor with B3LYP-D4's unscaled harmonic vibrations, from differences of its forces, with Grimme's free-rotor entropy for modes under about 100 cm⁻¹. Small imaginary wavenumbers, which waters' nearly free turns often give, count as real. The terms include the spin's multiplicity and the symmetry number, which for a complex and its clusters is that of its donors on the nearest ideal polyhedron, halved if it's chiral and its ligand isn't. A linear complex has the whole molecule's, if that is larger. Other forms, conformers and orbital degeneracy aren't counted. Solutes are at 1 mol/L, and water is the pure liquid.", "stand_ins": "So it searched again, with a closed-shell element standing in for the centre, for the outer waters of [TiOF(H₂O)₄]⁺, and for the outer waters of [TiF(OH)(H₂O)₄]⁺. DFT relaxed both results with the real element, and the second was taken if it was clearly lower or a new form.", "energies": "Final energies are single points by PySCF, in the def2-TZVPD basis with density fitting, in SMD's continuum of water at 25 °C, with SMD18's radii for Br and I and at least 2 Å for each metal. Elements past Kr have def2's scalar-relativistic core potentials, and there is no other relativity, no spin–orbit coupling and no counterpoise correction. The second continuum is C-PCM, with 1.2 times the van der Waals radii (1.32 Å for H, and at least 2.4 Å for metals) and no surface tensions. The values in a vacuum are on the same structures. There most ions with two or more negative charges don't bind their last electrons, which only the basis holds in. Open shells are unrestricted. Several fillings of the centre's open shell were tried where its levels lie close.", "water": "With outer waters, a water molecule's chemical potential is the step from (H₂O)₁₂ to (H₂O)₁₃, by the means of about 16 searches of each. Without them, it's that of one molecule in the continuum, at 55.34 mol/L.", "electrons": "The electron is at the standard hydrogen electrode, with H₂ gas at 1 bar calculated in the same method.", "properties": "Charges, spins and Wiberg's bond orders are of ωB97M-V's orbitals in SMD, in intrinsic atomic orbitals that are built on the free atoms' Hartree–Fock orbitals. The frontier levels are that calculation's too, where the lowest empty one is often a diffuse state, and the dipole is about the centre of mass.", "tests": "Of 464 species that were searched again with twice the starts, 13 came out over 14 kJ/mol lower with outer waters, which is 2.5 powers of ten in a constant, and 13 as much higher. The largest fall was 25 kJ/mol. Of 925 searches of outer waters on ions that had several, 1 ended over 25 kJ/mol above their middle one, or the lower of two. Such a stray is left out, but wouldn't be noticed in a complex with a ligand, which nearly always has only one. In 189 reactions with no outer waters, ωB97M-V/def2-QZVPPD was 2.9 kJ/mol from the main method on average (4.2% of their free energies' mean size). In 189 reactions with no outer waters, ωB97M-V by Psi4 was 0.9 kJ/mol from the main method on average (1.3% of their free energies' mean size).", "runs": "The runs below include those on rival forms, whose warnings needn't apply to the forms that are used."}, "results": [{"model": "with 12 outer waters", "equation": "[TiOF(H₂O)₄]⁺ + H⁺ + e⁻ ⇌ [TiF(OH)(H₂O)₄]⁺", "known_error": "Against 76 potentials that were measured, or follow from measured constants, ωB97M-V's values with 12 outer waters were 0.20 V off on average (34% of their mean size), with a mean error of +0.12. The other methods' average misses were: PBE0-D3(BJ) 0.19, r²SCAN-D4 0.31, CCSD(T) 0.08 (on 12). Between like-charged cases that differ only in the ion or the ligand, the 104 changes were off by 35% of their measured mean size, and 96% of the 83 of 0.2 V or more had the right sign. Within one oxidation state, the 46 changes were off by 14% of their measured mean size, and 100% of the 35 of 0.2 V or more had the right sign. The check of ωB97M-V, whose marks were 0.3 V, 50% and 85%, was passed. For the 6 with this case's charges, the mean error was +0.16, with a standard deviation of 0.28. Too few have this ion or this ligand to give an error for those.", "scatter": "Independent searches of one solute's outer waters scatter by about 6 kJ/mol, which here is a standard deviation of about 0.08 in the value.", "standard potential against the hydrogen electrode, in V": {"ωB97M-V": 0.26, "PBE0-D3(BJ)": 0.12, "r²SCAN-D4": -0.37}, "agreement": "The 3 methods differ in sign, and span 0.63, or 242% of ωB97M-V's value. They share the structures and the model of the water, whose errors aren't in that spread."}, {"model": "with no outer waters", "equation": "[TiOF(H₂O)₄]⁺ + H⁺ + e⁻ ⇌ [TiF(OH)(H₂O)₄]⁺", "known_error": "Against 76 potentials that were measured, or follow from measured constants, ωB97M-V's values with no outer waters were 0.47 V off on average (83% of their mean size), with a mean error of +0.43. The other methods' average misses were: PBE0-D3(BJ) 0.36, r²SCAN-D4 0.27, LC-ωPBE-D3(BJ) 0.44, CCSD(T) 0.29 (on 12). Between like-charged cases that differ only in the ion or the ligand, the 104 changes were off by 29% of their measured mean size, and 99% of the 83 of 0.2 V or more had the right sign. Within one oxidation state, the 46 changes were off by 18% of their measured mean size, and 100% of the 35 of 0.2 V or more had the right sign. The check of ωB97M-V, whose marks were 0.3 V, 50% and 85%, was missed. For the 6 with this case's charges, the mean error was +0.26, with a standard deviation of 0.21. Too few have this ion or this ligand to give an error for those.", "standard potential against the hydrogen electrode, in V": {"ωB97M-V": 0.15, "PBE0-D3(BJ)": 0.02, "r²SCAN-D4": -0.44, "LC-ωPBE-D3(BJ)": 0.18}, "agreement": "The 4 methods differ in sign, and span 0.62, or 413% of ωB97M-V's value. They share the structures and the model of the water, whose errors aren't in that spread.", "in_another_continuum": {"ωB97M-V in C-PCM": 0.28}}], "change_per_unit_of_pH_V": -0.059, "free_energy's_parts_kJ_per_mol, with H₂ as the reductant": {"ωB97M-V energy in a vacuum": -121.3, "ωB97M-V SMD solvation": 87.8, "B3LYP-D4 nuclear motion, with spin and symmetry": 19.1, "total with no outer waters": -14.5, "ωB97M-V change to the model with outer waters": -10.6, "total with 12 outer waters": -25.2}, "species": [{"species": "[TiOF(H₂O)₄]⁺", "spin": "singlet", "coordination_number": 6, "shape": "distorted octahedral", "opposite_each_other": ["F and H₂O", "H₂O and H₂O", "H₂O and O"], "bonds_to_the_centre": [{"donor": "F", "B3LYP-D4_lengths_Å": [1.84], "ωB97M-V_bond_orders": [0.71]}, {"donor": "O", "B3LYP-D4_lengths_Å": [1.632], "ωB97M-V_bond_orders": [2.0]}, {"donor": "H₂O", "B3LYP-D4_lengths_Å": [2.104, 2.105, 2.149, 2.387], "ωB97M-V_bond_orders": [0.36, 0.36, 0.31, 0.16]}], "ωB97M-V_charges_e": {"Ti": 1.46, "F": -0.56, "H₂O, on average": 0.18, "O": -0.63}, "most_positive_proton": {"on": "O", "ωB97M-V_charge_e": 0.45, "B3LYP-D4_bond_length_Å": 0.972}, "ωB97M-V_levels_eV": {"highest filled": -11.603, "lowest empty": 0.438}, "ωB97M-V_dipole_D": 15.43, "ωB97M-V_SMD_solvation_energy_kJ_per_mol": -418.2, "B3LYP-D4_zero_point_energy_kJ_per_mol": 271.5, "symmetry_number": 1, "searched": {"relaxations by the learned potential": 264, "constitutions ranked by DFT": 20, "forms that DFT began to relax": 7}, "other_forms": [{"form": "[TiF(OH)₂(H₂O)₃]⁺", "spin": "singlet", "shape": "octahedral", "donors": {"F": 1, "H₂O": 3, "OH": 2}, "free_energy_above_it_with_no_outer_waters_kJ_per_mol": {"ωB97M-V": -5.0, "PBE0-D3(BJ)": -8.9, "r²SCAN-D4": -15.1, "LC-ωPBE-D3(BJ)": -0.6}}, {"form": "[TiF(OH)₂(H₂O)₂]⁺", "spin": "singlet", "shape": "trigonal bipyramidal", "donors": {"F": 1, "H₂O": 2, "OH": 2}, "free_energy_above_it_with_no_outer_waters_kJ_per_mol": {"ωB97M-V": 16.9, "PBE0-D3(BJ)": 8.9, "r²SCAN-D4": 9.0, "LC-ωPBE-D3(BJ)": 16.7}}], "B3LYP-D4_harmonic_wavenumbers_cm⁻¹": "66 80 107 111 132 150 160 173 179 202 210 222 230 261 268 281 341 347 383 417 424 496 587 631 643 688 993 1575 1578 1579 1628 3732 3734 3749 3763 3808 3809 3824 3839", "B3LYP-D4_atoms_Å": "Ti 0.000 0.000 0.000; F -0.667 1.292 -1.128; O 0.242 -1.323 -1.618; O 0.335 1.425 1.512; O 1.395 -1.265 1.035; O -1.308 -0.707 0.672; O 2.086 0.817 -0.824; H 0.046 -2.267 -1.491; H 0.099 1.209 2.430; H 2.328 -1.022 1.153; H 1.068 -1.272 -2.129; H 2.061 1.726 -1.162; H 2.900 0.759 -0.298; H 1.194 1.881 1.540; H 1.103 -1.662 1.873", "forms_compared_with_outer_waters": {"about": "Each is from its own search, and as DFT left it. Their free energies are by ωB97M-V and the learned potential's vibrations, and are unsure by about 10 kJ/mol. ", "forms": [{"form": "[TiOF(H₂O)₄]⁺", "spin": "singlet", "shape": "octahedral", "donors": {"F": 1, "H₂O": 4, "O": 1}, "free_energy_kJ_per_mol": 0}, {"form": "[TiF(OH)₂(H₂O)₃]⁺", "spin": "singlet", "shape": "octahedral", "donors": {"F": 1, "H₂O": 3, "OH": 2}, "free_energy_kJ_per_mol": 19}]}, "its_clusters_with_outer_waters": [{"hydrogen_bonds_given_to_the_outer_waters": 8, "hydrogen_bonds_taken_from_them": 4, "ωB97M-V_charge_on_them_e": 0.48, "B3LYP-D4_bonds_to_the_centre_Å": {"F": [1.874], "O": [1.645], "H₂O": [2.02, 2.104, 2.123, 2.489]}, "ωB97M-V_chemical_potential_less_that_with_no_outer_waters_kJ_per_mol": -27.3}], "the_first_cluster's_B3LYP-D4_atoms_Å": "Ti 0.000 0.000 0.000; F -0.672 1.394 -1.058; O 0.340 -1.056 -1.788; O 0.143 1.219 1.605; O 1.367 -1.328 0.936; O -1.323 -0.851 0.483; O 2.192 0.998 -0.625; H 0.629 -1.995 -1.661; H -0.112 0.870 2.512; H 2.282 -0.973 1.120; H 0.956 -0.632 -2.442; H 2.254 1.979 -0.601; H 2.899 0.657 -0.025; H 0.796 1.986 1.705; H 1.035 -1.718 1.797; O 1.772 3.232 1.881; H 1.970 3.510 0.961; H 2.607 2.856 2.238; O 0.481 -2.312 3.240; H -0.169 -3.059 3.105; H 1.184 -2.665 3.807; O -0.562 0.132 3.889; H -0.195 -0.778 3.769; H -0.122 0.488 4.676; O 3.740 -0.182 1.243; H 3.893 0.501 1.935; H 4.597 -0.645 1.085; O 3.990 1.939 3.001; H 4.848 2.392 2.961; H 3.844 1.765 3.945; O 2.189 3.777 -0.840; H 3.024 4.143 -1.169; H 1.629 3.615 -1.643; O 6.120 -1.463 0.783; H 6.341 -1.509 -0.161; H 6.118 -2.387 1.078; O 2.049 0.428 -3.243; H 2.812 0.045 -3.703; H 2.359 0.656 -2.330; O 1.101 -3.466 -0.865; H 1.824 -4.032 -1.177; H 1.463 -2.928 -0.130; O -1.559 -3.589 0.090; H -1.575 -2.612 0.212; H -0.673 -3.747 -0.297; O -1.335 -4.217 2.725; H -1.009 -5.124 2.824; H -1.438 -4.079 1.746; O 0.597 2.938 -2.908; H 0.030 2.435 -2.284; H 1.152 2.239 -3.302"}, {"species": "[TiF(OH)(H₂O)₄]⁺", "spin": "doublet", "spins_tried": ["doublet"], "ωB97M-V_⟨S²⟩": 0.752, "coordination_number": 6, "shape": "octahedral", "opposite_each_other": ["F and OH", "H₂O and H₂O", "H₂O and H₂O"], "bonds_to_the_centre": [{"donor": "F", "B3LYP-D4_lengths_Å": [1.879], "ωB97M-V_bond_orders": [0.63]}, {"donor": "OH", "B3LYP-D4_lengths_Å": [1.859], "ωB97M-V_bond_orders": [0.9]}, {"donor": "H₂O", "B3LYP-D4_lengths_Å": [2.139, 2.2, 2.205, 2.229], "ωB97M-V_bond_orders": [0.33, 0.28, 0.28, 0.27]}], "ωB97M-V_charges_e": {"Ti": 1.41, "F": -0.61, "H₂O, on average": 0.16, "OH": -0.45}, "ωB97M-V_spin_on_the_centre": 0.99, "most_positive_proton": {"on": "O", "ωB97M-V_charge_e": 0.44, "B3LYP-D4_bond_length_Å": 0.971}, "ωB97M-V_levels_eV": {"highest filled": -8.423, "lowest empty": 0.434}, "ωB97M-V_dipole_D": 5.19, "ωB97M-V_SMD_solvation_energy_kJ_per_mol": -330.4, "B3LYP-D4_zero_point_energy_kJ_per_mol": 291.9, "symmetry_number": 4, "searched": {"relaxations by the learned potential": 132, "constitutions ranked by DFT": 6, "forms that DFT began to relax": 6}, "B3LYP-D4_harmonic_wavenumbers_cm⁻¹": "76i 41i 91 102 108 111 123 141 147 166 171 178 179 247 255 273 282 307 320 365 401 416 425 522 560 568 578 582 645 1571 1574 1576 1579 3744 3746 3747 3753 3818 3819 3822 3827 3852", "B3LYP-D4_atoms_Å": "Ti 0.000 0.000 0.000; F 0.101 1.504 -1.121; O 0.355 1.374 1.688; O -0.139 -1.234 -1.816; O -0.400 -1.420 1.131; O 2.113 -0.328 -0.056; O -2.181 0.463 0.005; H 0.033 2.284 1.578; H 0.002 1.074 2.542; H -0.523 -0.806 -2.600; H -0.623 -2.071 -1.714; H -1.156 -1.812 1.588; H 2.472 -1.113 -0.501; H 2.653 -0.185 0.738; H -2.512 0.942 -0.771; H -2.770 -0.302 0.111", "its_clusters_with_outer_waters": [{"hydrogen_bonds_given_to_the_outer_waters": 9, "hydrogen_bonds_taken_from_them": 4, "ωB97M-V_charge_on_them_e": 0.37, "B3LYP-D4_bonds_to_the_centre_Å": {"F": [1.895], "OH": [1.95], "H₂O": [2.104, 2.138, 2.183, 2.237]}, "ωB97M-V_chemical_potential_less_that_with_no_outer_waters_kJ_per_mol": -37.9}], "the_first_cluster's_B3LYP-D4_atoms_Å": "Ti 0.000 0.000 0.000; F 0.444 1.435 -1.156; O 0.324 1.325 1.646; O -0.207 -1.132 -1.855; O -0.692 -1.478 1.066; O 1.975 -0.654 0.318; O -2.152 0.597 -0.123; H -0.520 1.583 2.100; H 0.962 0.986 2.315; H -0.648 -0.594 -2.567; H -0.727 -1.970 -1.795; H -1.643 -1.681 1.012; H 2.250 -1.558 -0.011; H 2.262 -0.573 1.257; H -2.408 1.203 -0.867; H -2.723 -0.209 -0.199; O 2.140 -0.163 3.020; H 1.453 -0.740 3.435; H 2.811 0.014 3.696; O 0.149 -3.933 0.404; H -0.118 -3.035 0.750; H 0.066 -4.549 1.148; O -1.680 -3.424 -1.547; H -1.812 -4.061 -2.265; H -1.078 -3.854 -0.892; O -3.351 -1.815 -0.075; H -2.923 -2.465 -0.680; H -4.292 -2.041 -0.043; O -2.663 2.299 -2.152; H -3.536 2.697 -2.282; H -2.063 3.020 -1.815; O -1.391 0.413 -3.729; H -1.906 1.102 -3.247; H -2.039 -0.054 -4.277; O -2.268 0.019 4.452; H -3.053 -0.549 4.497; H -1.522 -0.590 4.230; O 2.587 -3.111 -0.492; H 2.608 -3.191 -1.458; H 1.742 -3.542 -0.211; O -0.117 -1.533 3.662; H -0.099 -2.451 3.970; H -0.335 -1.575 2.685; O -2.211 1.820 2.399; H -2.330 1.173 3.139; H -2.409 1.339 1.567; O -0.776 3.874 -1.067; H -1.041 4.052 -0.133; H -0.219 3.068 -1.027; O -1.545 4.376 1.561; H -1.843 3.524 1.950; H -2.319 4.958 1.603"}], "run_times": ["a search by a learned potential (OrbMol-v2, with a cheap continuum), with single points by B3LYP-D4 in C-PCM water in PySCF, 2 runs (3 to 18 atoms): 18 to 118 s each on 8 vCPUs (AMD EPYC, Intel Xeon).", "relaxation of the likeliest forms by B3LYP-D4 in C-PCM water, in PySCF, 2 runs (15 to 19 atoms): 359 to 966 s each on 8 vCPUs (AMD EPYC, Intel Xeon).", "a search by a learned potential (OrbMol-v2, with a cheap continuum), with single points and forces by B3LYP-D4 in C-PCM water in PySCF, 2 runs (18 to 19 atoms): 204 to 207 s each on 8 vCPUs (AMD EPYC, Intel Xeon).", "relaxation of the likeliest forms by B3LYP-D4 in C-PCM water, in PySCF, 2 runs (3 to 12 atoms): 17 to 100 s each on 4 vCPUs (AMD EPYC, Intel Xeon).", "vibrations by B3LYP-D4 in C-PCM water, in PySCF, 3 runs (2 to 12 atoms): 5 to 479 s each on 4 vCPUs (AMD EPYC).", "def2-TZVPD single points in PySCF, in four functionals in SMD water, and in ωB97M-V also in C-PCM and a vacuum, 11 runs (2 to 16 atoms): 5 to 446 s each on 4 vCPUs (AMD EPYC, Intel Xeon).", "vibrations by B3LYP-D4 in C-PCM water, in PySCF, 3 runs (15 to 16 atoms): 163 to 272 s each on 16 vCPUs (AMD EPYC, Intel Xeon).", "a search for forms with more bound waters by a learned potential (OrbMol-v2, with a cheap continuum), with single points by B3LYP-D4 in C-PCM water in PySCF (18 atoms): 61 s on 8 vCPUs (AMD EPYC).", "a search of outer waters by a learned potential (OrbMol-v2, with a cheap continuum), 3 runs (51 to 52 atoms): 886 to 1,005 s each on 32 vCPUs (AMD EPYC).", "relaxation with outer waters by B3LYP-D4 in C-PCM water, in PySCF, 6 runs (51 to 52 atoms): 617 to 1,112 s each on 16 vCPUs (AMD EPYC, Intel Xeon).", "a search of outer waters by a learned potential (OrbMol-v2, with a cheap continuum), with a closed-shell stand-in for the centre, 3 runs (51 to 52 atoms): 860 to 1,438 s each on 32 vCPUs (AMD EPYC, Intel Xeon).", "def2-TZVPD single points in PySCF, in three functionals in SMD water, 3 runs (51 to 52 atoms): 1,132 to 1,689 s each on 16 vCPUs (AMD EPYC).", "vibrations with outer waters by B3LYP-D4 in C-PCM water, in PySCF, 5 runs (51 to 52 atoms): 1,321 to 2,758 s each on 32 vCPUs (AMD EPYC, Intel Xeon).", "relaxation by B3LYP-D4 in C-PCM water, in PySCF (2 atoms): 17 s on 4 vCPUs (AMD EPYC)."]}